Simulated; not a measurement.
{"formula": "Li2YAtO6", "space_group": "R-3", "property": "electric field gradients and quadrupole couplings", "method": {"name": "r²SCAN", "program": "dft", "known_error": "In our tests on 74 crystals, 83 quadrupole couplings of various elements lay typically 10% from the measured ones, and within 25% four times in five, though small ones can be far off."}, "notes": ["The gradients are for atoms at rest. Vzz is the tensor's principal value of largest size. A coupling is the size of eQVzz/h, for the isotope's tabulated quadrupole moment Q (Stone, IAEA, INDC(NDS)-0833, 2021).", "Spin–orbit coupling is left out, which can move the gradients at and beside At. In our tests it moved some heavy elements' by next to nothing, and Bi's in Bi₂Se₃ by over half.", "We haven't compared a gradient at At with measurement, so the known error doesn't cover it.", "The remaining notes are on the crystal's structure and ground state.", "Nearly all the compounds of At from which the hull is built are copies of like elements' compounds, so a missing competing phase is likelier than usual.", "Spin–orbit coupling, left out unless a result names it, is strong in At. In our r²SCAN tests it raised four astatides' formation energies by 0.2 eV per At atom, lowered KAtF₄'s by as much, and narrowed the astatides' gaps by up to 0.9 eV.", "The gap in r²SCAN is typically 20 to 30% too narrow, by our tests."], "values": {"sites": {"Li": {"Vzz_1e21_V_per_m2": 0.172, "asymmetry": 0.0, "Vzz_axis": "along c", "isotope": "7Li", "quadrupole_coupling_size_MHz": 0.167, "highest_NQR_line_MHz": 0.083}, "Y": {"Vzz_1e21_V_per_m2": -7.48, "asymmetry": 0.0}, "At": {"Vzz_1e21_V_per_m2": -1.12, "asymmetry": 0.0}, "O": {"Vzz_1e21_V_per_m2": 14.5, "asymmetry": 0.07, "isotope": "17O", "quadrupole_coupling_size_MHz": 8.96, "highest_NQR_line_MHz": 2.68}}}, "structure": {"cell": {"a": 5.265, "c": 15.36}, "sites": [["Li", "6c", 0, 0, 0.2025], ["Y", "3a", 0, 0, 0], ["At", "3b", 0, 0, 0.5], ["O", "18f", 0.0121, 0.3634, 0.2392]], "relaxed_in": "r²SCAN", "starting_structure": "a guess, made by putting other elements into another crystal's structure, with its cell estimated from like compounds, by learned potentials and a fit to DFT's volumes"}, "ground_state": {"method": "r²SCAN", "program": "dft", "energy_above_hull_meV_per_atom": 62, "magnetic_order": "none"}, "run_times": {"this_property": ["r²SCAN single point with electric field gradients (10 atoms, 7×7×7 k-mesh): 14 s on 4 vCPUs (Intel Xeon)."]}}